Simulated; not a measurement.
{"property": "migration barrier of a dopant or an impurity", "host": "LaAlO3", "host_structure": "rhombohedral", "guest": "Sb", "defect": "interstitial Sb", "charge": 3, "unpaired_electrons": 0, "choice_of_charge": "A rough first look in r²SCAN tried the charges +5, +3, +1 and −1. This one was taken as the lowest of those over part of the gap. It needn't be the stable one at a given Fermi level.", "definition": "The highest point of the lowest path that was found on which the guest can travel without end in at least one direction, counted from the defect's lowest form (a form is a relaxed local minimum), at a fixed charge and spin. As for diffusion in equilibrium, the path needn't pass through that form, though a guest that starts there has to get out of it first. The guest may take a host atom's site while that atom stays beside it (within 3.3 Å for the lowest form, unless the path has a lower one, and about 4.7 Å on the way, or 0.3 Å more in the larger cell). It leaves out the energy to form the defect, and any trapping at others.", "method": "Plane-wave PAW DFT in our DFT code, on the host's r²SCAN lattice, with the supercell fixed and all atoms free. Forms were relaxed from many starts and joined by climbing-image elastic bands, in r²SCAN at 420 eV, in 80 sites with one mean-value k-point. The search then went on from its low forms and hops in 270 sites with the Γ point. In all it took 171 relaxations and 157 bands in r²SCAN. r²SCAN's barrier is from single points on the deciding structures, at 520 eV with one mean-value k-point. HSE06's adds to each of those the change from r²SCAN to HSE06 in the 80-site cell, where both relaxed the forms and the bands. HSE06 had no search of its own. The barrier has no spin polarisation. Single points at 420 eV, with the searches' k-points, then tested the lowest form and the highest saddle against r²SCAN's triplet and, if that lay under 2.5 eV above, against a start with opposite spins. Warnings about magnetism can come from those. A charged cell has a uniform background, and no correction, which would nearly cancel in a barrier. There is no zero-point, thermal, spin–orbit or added dispersion term.", "known_errors": "Against measured barriers of interstitials, r²SCAN missed 13 in covalent semiconductors, mostly silicon, by 0.11 eV on average (at worst 0.75 too low); 5 of H, Li and He in TiO₂, SnO₂ and In₂O₃ by 0.42 eV on average (at worst 1.15 too low); and 10 loosely measured ones, most in nitrides, by 0.43 eV on average (at worst 1.15 too low). HSE06 did about as well. None was of a halogen or in HfO₂, ZrO₂ or Al₂O₃, and a measured barrier can include trapping or be along a harder direction. The search can miss a lower form or path. A second one, with other random starts and twice the effort, moved 3 of 97 barriers by over 0.1 eV. VASP, on the same structures, came within 0.02 eV of 18 r²SCAN barriers of closed-shell defects in hosts with a gap, on average, and 0.11 at worst.", "migration_barrier_eV": {"r2SCAN": 1.7, "HSE06": 1.75}, "r2SCAN_barrier_is_for_travel": "in all three dimensions", "directions": {"about": "These are r²SCAN's as relaxed, and those by extent count from form A. Directions and planes are in the conventional cell, and stand for their equivalents, which together may span more dimensions than one path does. All but the lowest had a lighter search, and so are upper bounds.", "r2SCAN_barriers_by_extent_of_travel_eV": {"in all three dimensions": 1.69}}, "path": {"about": "Structures and energies here are r²SCAN's as relaxed, before the final single points, and energies count from form A. A letter stands for all of a form's copies by symmetry, and a hop may be taken either way. Up to five of the lowest forms are listed, with those on the path. Other atoms than those named may lie well off their sites.", "forms": {"A": {"r2SCAN_energy_eV": 0.0, "is": "Sb between the sites. Nearest to the guest are 4 O at 1.99 to 2.04 Å."}, "B": {"r2SCAN_energy_eV": 1.48, "is": "Sb 0.8 Å from a site of La, with a displaced La atom 2.9 Å from it. Nearest to the guest are 4 O at 2.04 to 2.06 Å."}, "C": {"r2SCAN_energy_eV": 1.53, "is": "Sb between the sites. Nearest to the guest are 4 O at 1.97 to 2.09 Å and 1 Al at 2.43 Å."}}, "hops": [{"hop": 1, "between": ["A", "C"], "largest_moves": "Sb by 1.1 Å", "r2SCAN_energies_along_it_eV": [0.0, 0.36, 1.21, 1.69, 1.53], "is_the_highest": true}, {"hop": 2, "between": ["C", "A"], "largest_moves": "Sb by 1.1 Å", "r2SCAN_energies_along_it_eV": [1.53, 1.68, 1.26, 0.28, 0.0]}, {"hop": 3, "between": ["A", "A"], "largest_moves": "Sb by 1.9 Å and La by 1.7 Å", "r2SCAN_energies_along_it_eV": [0.0, 0.03, 0.43, 1.24, 1.45, 1.3, 0.86, 0.26, 0.0]}], "a_sequence_of_hops_that_repeats": [1, 2, 3], "at_the_highest_saddle": "Nearest to the guest are 3 O at 1.94 to 2.06 Å."}, "other_spins_with_energies_over_this_lowest_form": [{"unpaired_electrons": 2, "lowest_form_eV": {"r2SCAN_in_the_smaller_cell": 1.42}, "top_of_its_path_eV": {"r2SCAN_in_the_smaller_cell": 3.79}}], "r2SCAN_as_relaxed_by_sites_in_the_supercell_eV": {"80": 1.7, "270": 1.69, "80, for the larger cell's form and saddle": 1.85}, "structures": {"about": "The cells are the host's r²SCAN ones. The atoms are those within 4.5 Å of the guest, in Å from it, as r²SCAN relaxed them. The saddle needn't lie beside the lowest form.", "space_group": "R-3c (167)", "conventional_cell_ang": [[5.368, 0.0, 0.0], [-2.684, 4.649, 0.0], [0.0, 0.0, 13.11]], "supercell_ang": [[-8.052, -4.649, 13.11], [-8.052, 4.649, -13.11], [0.0, -9.297, -13.11]], "lowest_form": ["Sb 0.00 0.00 0.00", "O 0.57 1.10 1.55", "O 1.88 0.37 -0.60", "O 0.45 -1.84 -0.67", "O -0.93 -1.08 1.46", "La -1.87 1.01 -1.48", "O 0.18 2.59 -0.80", "Al 1.78 2.17 0.33", "Al 1.76 -1.11 -1.95", "Al -1.04 0.51 2.61", "O 0.28 -0.09 -2.85", "O -2.22 1.37 1.26", "Al -1.03 -2.69 0.33", "La 1.97 -1.30 1.68", "O -2.36 -1.78 -0.81", "O 0.38 -3.34 1.45", "O 0.22 -0.41 3.68", "O 3.02 -2.01 -0.88", "O 3.17 1.52 1.40", "La 1.64 2.08 -3.01", "La -1.05 3.63 1.37", "O -2.46 -0.38 -3.17", "O -3.94 0.51 -0.77", "La -1.06 -2.57 -3.02", "La -3.74 -1.02 1.37", "O -1.19 2.25 -3.23", "O -2.59 3.08 -0.90", "O 1.50 3.66 1.34", "O 2.88 2.92 -0.89", "O -0.91 2.05 3.59", "O 1.48 -2.53 -3.05", "O 3.03 -0.29 -2.95", "O -2.48 -0.18 3.49", "O -0.93 -4.13 -0.79", "O -2.32 -3.39 1.41", "Al -1.02 3.77 -1.94", "Al -1.02 0.51 -4.23", "Al -3.85 2.13 0.36", "Al -3.84 -1.11 -1.94"], "highest_saddle": ["Sb 0.00 0.00 0.00", "O 0.24 -1.90 -0.30", "O -1.37 1.35 -0.46", "O 0.18 0.01 -2.05", "Al -1.50 -0.72 -1.84", "O 1.46 -0.65 2.00", "O -2.32 -1.07 -0.30", "O 0.33 1.88 1.82", "La 2.24 1.41 -0.46", "La -1.35 -0.64 2.37", "Al 1.68 -2.21 0.88", "Al -1.12 2.68 0.85", "O 2.83 -1.09 -0.29", "O -2.34 1.67 1.98", "Al 1.57 1.00 2.95", "O 0.22 3.52 -0.29", "O -1.34 -2.22 -2.58", "La 1.64 -2.16 -2.47", "O -2.40 0.34 -2.76", "O 0.41 -3.08 2.01", "La -1.12 2.65 -2.53", "O 1.53 2.56 -2.45", "La -1.16 -3.78 -0.29", "O 3.08 1.67 1.86", "O 3.05 0.38 -2.54", "La -3.83 1.09 -0.27", "O -2.34 -2.81 1.85", "O 0.12 0.39 4.11", "Al 1.67 1.09 -3.64", "O 1.88 -3.69 -0.26", "O -2.54 3.44 -0.14", "O -3.84 -0.58 1.97", "Al -3.78 -2.10 0.82"]}, "warnings_in_any_run_including_those_set_aside": {"cutoff_below_recommended": "The cutoff of 420 eV is below the recommended 500 eV.", "neb_end_point": "The last end point has a residual force of 0.0555 eV/Å, so the barrier from this end point is underestimated.", "changed_spin": "The magnetic moment of an atom or the cell changed by 0.1 Bohr magnetons between two SCF runs.", "lost_moment": "An atom or the cell lost its initial magnetic moment.", "changed_order": "The magnetic order differs from the initial order or from that of an earlier SCF run.", "neb_electronic_states": "The barrier may be based on energies from two different electronic states.", "barrier_in_doubt": "The path is highest at an end point, so it has no barrier, to the accuracy of force_tolerance."}, "run_times": ["a first look at one charge, with several r²SCAN relaxations side by side, in our DFT code (81 atoms): 251 s on 16 vCPUs (AMD EPYC).", "a stretch of the search, which is many r²SCAN relaxations and elastic bands, in our DFT code, 6 runs (81 to 271 atoms): 186 to 7,691 s each on 16 vCPUs (AMD EPYC).", "r²SCAN single point, in our DFT code, 6 runs (81 atoms): 12 to 15 s each on 16 vCPUs (AMD EPYC).", "a stretch of the search, which is many r²SCAN relaxations and elastic bands, in our DFT code (81 atoms): 6,455 s on 32 vCPUs (AMD EPYC).", "r²SCAN single point, at the higher cutoff and on the finer mesh, in our DFT code, 4 runs (271 atoms): 100 to 164 s each on 16 vCPUs (AMD EPYC).", "relaxations in r²SCAN and then in HSE06, in our DFT code (81 atoms): 84 s on 16 vCPUs (AMD EPYC).", "elastic bands in r²SCAN and then in HSE06, with their ends' relaxations, in our DFT code, 3 runs (81 atoms): 307 to 407 s each on 16 vCPUs (AMD EPYC).", "HSE06 single point, in our DFT code (81 atoms): 47 s on 16 vCPUs (AMD EPYC).", "r²SCAN single points that test a closed shell against spin-polarised states, in our DFT code (271 atoms): 279 s on 16 vCPUs (AMD EPYC).", "r²SCAN and HSE06 single points that test a closed shell against spin-polarised states, in our DFT code, 2 runs (81 atoms): 171 to 208 s each on 16 vCPUs (AMD EPYC)."]}